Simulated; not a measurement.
{"formula": "BaMo2(P2O7)2", "space_group": "C2/c", "property": "lattice thermal conductivity", "of": {"temperature_K": 300}, "method": {"name": "the phonons' Boltzmann equation with three-phonon, four-phonon and isotope scattering but none by spins, and wave-like tunnelling between branches, on forces from r²SCAN+U", "program": "The DFT code, phono3py 4.13 and FourPhonon 1.3, with our own scripts for the force constants", "known_error": "In our test of r²SCAN near 300 K on 44 crystals that are bonded in three dimensions, it lay typically 13% above single crystals' measured values and 50% above polycrystals', and one in ten was off by a factor of 2. None of those was a metal or a magnet, or held hydrogen."}, "notes": ["The conductivity is a mean over directions, for the perfect lattice as it is at 0 K, whether or not that survives to this temperature.", "The force constants were fitted to the forces in 70 randomly displaced supercells, with Born charges found by perturbation theory with PBEsol+U, on the crystal as relaxed in that, with a U of 4.38 eV on Mo.", "The strongest bonds set the cubic forces' share, which says little of a loosely held atom.", "The carriers' medians are weighted by the heat that each mode carries, and that of the free path needn't be the product of the other two. These medians follow whichever modes still carry the heat, so more scattering can raise them.", "Branches are counted from the lowest at each wavevector.", "The phonons' mesh has 90 wavevectors, and a listed mode's share of the heat is that of all its equivalent wavevectors together. The modes nearest Γ also stand for the longer waves that the mesh misses, so their shares, and those of the lowest frequencies, depend on the mesh. The four-phonon rates are sampled at random, so the lifetime and share of a mode that is scattered mostly that way can be far off.", "Tunnelling between branches is in the conductivity, and is left out of the shares of the heat and of the medians.", "The heat capacity and the diffusivity too are the vibrations' alone.", "Wavevectors q are in the reciprocal axes of the conventional cell.", "The remaining notes are on the crystal's structure and ground state.", "The gap in r²SCAN+U may be too narrow, but a U on Mo or W can also open a gap in a crystal that is really a metal.", "r²SCAN+U can choose the wrong magnetic order, or give one to a crystal that really has none."], "caution": "The crystal's structure or ground state is in some doubt; see the notes after the results.", "structure": {"cell": {"a": 10.884, "b": 10.68, "c": 9.871, "beta": 103.68}, "sites": [["Ba", "4c", 0.25, 0.25, 0], ["Mo", "4a", 0, 0, 0], ["Mo", "4e", 0, 0.4507, 0.25], ["P", "8f", 0.055, 0.3086, 0.5588], ["P", "8f", 0.2239, 0.0454, 0.301], ["O", "8f", 0.0154, 0.1783, 0.5937], ["O", "8f", 0.0379, 0.402, 0.9018], ["O", "8f", 0.0632, 0.3193, 0.4093], ["O", "8f", 0.1342, 0.0859, 0.1659], ["O", "8f", 0.1622, 0.0131, 0.4182], ["O", "8f", 0.1851, 0.4405, 0.2125], ["O", "8f", 0.1917, 0.3291, 0.6609]], "relaxed_in": "r²SCAN+U (U = 2.7 eV on Mo)", "starting_structure": "a measured one from the Crystallography Open Database"}, "values": {"conductivity_W_per_m_K": 1.4, "conductivity_by_axis_W_per_m_K": {"a": 1.7, "b": 1.0, "c": 1.6}, "principal_conductivities_W_per_m_K": [1.0, 1.3, 1.8], "isotopically_pure_conductivity_W_per_m_K": 1.4, "conductivity_in_100_nm_grains_W_per_m_K": 1.3, "conductivity_by_axis_within_one_100_nm_grain_W_per_m_K": {"a": 1.5, "b": 0.97, "c": 1.4}, "frequency_below_which_heat_is_carried_in_100_nm_grains_cm-1": {"50%": 66, "90%": 231}, "percent_of_heat_by_the_lowest_three_branches_in_100_nm_grains": 33, "lattice_thermal_diffusivity_mm2_per_s": 0.69, "isochoric_heat_capacity_MJ_per_m3_K": 2.03, "heat_carriers": {"median_free_path_nm": 7.2, "median_speed_km_per_s": 2.4, "median_lifetime_ps": 2.8, "percent_of_heat_capacity_that_carries_half_the_heat": 1.1}, "frequency_below_which_heat_is_carried_cm-1": {"50%": 60, "90%": 219}, "percent_of_heat_by_frequency_cm-1": {"0 to 50": 36, "50 to 100": 36, "100 to 150": 9, "150 to 200": 7, "200 to 250": 5, "250 to 300": 2, "300 to 350": 1, "over 350": 4}, "percent_of_heat_by_branch": {"1": 10, "2": 18, "3": 11, "4": 11, "5": 12, "6": 3, "7 to 126": 35}, "modes_that_carry_the_most_heat": [{"branch": 2, "at": "q = (0, 0, 1/5)", "equivalent_wavevectors": 2, "frequency_cm-1": 25, "speed_km_per_s": 4.1, "lifetime_ps": 25, "percent_of_heat": 8.6}, {"branch": 2, "at": "q = (0, 1/3, 1/5)", "equivalent_wavevectors": 4, "frequency_cm-1": 40, "speed_km_per_s": 3.5, "lifetime_ps": 6.3, "percent_of_heat": 4.3}, {"branch": 2, "at": "q = (1/3, 0, 0)", "equivalent_wavevectors": 2, "frequency_cm-1": 33, "speed_km_per_s": 2.5, "lifetime_ps": 15, "percent_of_heat": 3.3}, {"branch": 3, "at": "q = (0, 0, 1/5)", "equivalent_wavevectors": 2, "frequency_cm-1": 33, "speed_km_per_s": 3.8, "lifetime_ps": 9.0, "percent_of_heat": 2.7}, {"branch": 1, "at": "q = (0, 0, 1/5)", "equivalent_wavevectors": 2, "frequency_cm-1": 18, "speed_km_per_s": 3.0, "lifetime_ps": 14, "percent_of_heat": 2.6}, {"branch": 5, "at": "q = (0, 1/3, 1/5)", "equivalent_wavevectors": 4, "frequency_cm-1": 60, "speed_km_per_s": 3.8, "lifetime_ps": 2.8, "percent_of_heat": 2.3}, {"branch": 1, "at": "q = (1/3, 0, −1/5)", "equivalent_wavevectors": 2, "frequency_cm-1": 30, "speed_km_per_s": 2.6, "lifetime_ps": 11, "percent_of_heat": 2.3}, {"branch": 5, "at": "q = (1/3, 0, 0)", "equivalent_wavevectors": 2, "frequency_cm-1": 65, "speed_km_per_s": 4.6, "lifetime_ps": 3.0, "percent_of_heat": 2.2}], "heat_capacity_weighted_anharmonic_linewidth_percent_of_frequency": 2.7, "cubic_forces_at_classical_thermal_displacements_percent_of_harmonic": 13, "four_phonon_percent_of_heat_carrying_phonons_scattering": 18, "tunnelling_percent_of_conductivity": 30}, "ground_state": {"method": "r²SCAN+U", "program": "dft", "energy_above_hull_meV_per_atom": 0, "magnetic_order": "ferrimagnetic", "kind_of_order_is_decided_in_this_method": false}, "notes_on_the_results": {"notes": ["The direction of the lowest principal value lies along b.", "The forces are those of the ferrimagnetic state that was calculated, at 0 K. Its spins then have less symmetry than the crystal, so the fit averages the force constants over their domains, and misses the harmonic forces by 0.3%. Heat that the spins carry is left out, and so is their scattering of phonons. That scattering would lower the lattice's part, above all where the spins are disordered. In our test at 300 K, MnF₂, MnO and MnTe, and NiO and Fe₂O₃ with a U, came out at 0.7 to 1.4 times their measured conductivities, but Cr₂O₃ at 3.4 times.", "The conductivity would be 18% higher without four-phonon scattering, and unchanged in the relaxation-time approximation.", "Our own correction for the longest sound waves, which phono3py's mesh samples poorly, gives 10% of the conductivity.", "The grains' walls are taken to scatter every phonon. The conductivity in grains includes 0.42 W/(m K) of tunnelling, which was calculated again with the walls' scattering added to the modes' widths. The values by axis within one grain include tunnelling.", "Tunnelling isn't calculated again for the mean values without four-phonon scattering and with one isotope of each element, but is held at 0.42 W/(m K).", "By the fitted force constants, the lowest optical mode at Γ is 31 cm⁻¹, moving the atoms mostly along c, with 80% of its kinetic energy on Ba; and the lowest mode of the waves that double the cell, at the zone-boundary point q = (1, 0, 0), is 17 cm⁻¹, moving the atoms mostly along c, with 87% of its kinetic energy on Ba. Under 40 cm⁻¹ the fit can be off by tens of cm⁻¹, and can hide a weak instability. A mode can be low because its atoms are heavy, so these shares needn't show which atom is held most loosely.", "A separate calculation of its harmonic spectrum, by frozen waves, found no imaginary mode at its own wavevectors.", "The remaining notes are on the crystal's structure and ground state.", "The magnetic order is undecided, since the lowest states are too close to rank with confidence.", "The gap depends on the order: in r²SCAN+U and on the same k-points, another state, with opposed spins and no net moment, has a gap that is 0.08 eV wider."]}, "run_times": {"this_property": ["Drawing of randomly displaced supercells: 6 s on 4 vCPUs (AMD EPYC).", "r²SCAN+U single point, 74 runs (spin-polarised): from 32 s (210 atoms, 1 k-point) to 1.9 min (210 atoms, 4 k-points) on 16 vCPUs (AMD EPYC), summing to 73 min.", "PBEsol+U single point, 2 runs (42 atoms, spin-polarised): 13 s (18 k-points) and 44 s (75 k-points) on 16 vCPUs (AMD EPYC).", "PBEsol+U relaxation (42 atoms, 18 k-points, spin-polarised, 6 steps): 34 s on 16 vCPUs (AMD EPYC).", "PBEsol+U single point with band energies, 2 runs (42 atoms, 75 k-points, spin-polarised): 49 s (bands at 16 k-points) and 2.0 min (bands at 84 k-points) on 16 vCPUs (AMD EPYC).", "PBEsol+U DFPT permittivity and Born charges with their ground state (42 atoms, 18 k-points, further k-points of its own for the field's response, spin-polarised): 2.2 min on 16 vCPUs (AMD EPYC).", "phono3py and FourPhonon, phonon Boltzmann transport with three-phonon scattering and randomly sampled four-phonon processes, after a fit of force constants to given forces (42 atoms, 90 three-phonon q-points): 16 min on 16 vCPUs (AMD EPYC).", "Together these used 26 vCPU-hours."]}}